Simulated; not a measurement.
{"material": "amorphous Si₅₈Al₃₃Sr₉ oxide", "nominal_atomic_percent": {"Al": 12.02, "O": 63.57, "Si": 21.13, "Sr": 3.28}, "how_its_cells_were_made": "The learned potential PET-MAD-S 1.6 cooled 6 melts of about 99 atoms (starting temperature 3900 to 4400 K) at 86 to 97 K/ps, with its pressure corrected to DFT's, to 45% of their starting temperature, and then to 300 K in a few ps. VASP, in r²SCAN+rVV10 without spin, then relaxed each glass's atoms and volume at 0 K. Springs kept the hot anions from pairing. So fast a quench leaves more disorder than a real glass has, and the composition may really crystallise or unmix.", "cell": "Number 3 of 6. One cell's values scatter about the glass's.", "atoms_in_the_cell": {"Al": 12, "O": 64, "Si": 21, "Sr": 4}, "structure": {"method": "A learned potential's quench, last relaxed in r²SCAN+rVV10 by our DFT code.", "cubic_cell_side_angstrom": 11.186, "positions_angstrom": {"Al": [[9.31, 8.34, 10.86], [2.44, 4.51, 0.1], [1.01, 9.64, 9.6], [6.1, 10.66, 9.62], [11.02, 9.15, 3.94], [2.65, 9.63, 4.68], [6.38, 5.38, 7.68], [10.07, 0.08, 0.13], [8.34, 4.41, 2.12], [9.77, 9.61, 7.33], [1.36, 6.67, 2.99], [4.53, 3.03, 3.96]], "O": [[3.37, 4.26, 9.8], [1.84, 2.07, 9.96], [10.05, 4.04, 1.66], [1.39, 7.73, 10.03], [7.27, 5.36, 6.14], [10.41, 4.55, 7.48], [7.02, 4.67, 9.2], [2.97, 6.71, 3.69], [5.63, 6.67, 4.53], [3.62, 2.3, 5.16], [4.49, 10.18, 1.27], [10.71, 9.14, 5.8], [6.74, 10.0, 11.07], [0.82, 4.16, 5.45], [9.14, 10.97, 1.53], [0.19, 2.35, 8.0], [2.12, 10.14, 10.95], [3.89, 7.84, 10.93], [4.46, 0.04, 10.02], [4.74, 4.64, 7.63], [0.25, 0.99, 0.68], [1.32, 9.94, 3.67], [10.25, 6.85, 10.77], [3.46, 6.7, 8.61], [0.33, 6.64, 6.58], [5.0, 7.37, 2.1], [1.19, 1.45, 5.48], [6.89, 0.94, 9.0], [0.06, 7.41, 3.9], [2.11, 8.53, 6.04], [3.04, 1.1, 0.81], [2.86, 9.17, 8.69], [7.96, 4.96, 0.47], [4.67, 2.77, 2.31], [4.21, 8.86, 4.31], [0.98, 5.27, 10.77], [8.19, 8.11, 9.56], [6.29, 9.56, 8.29], [5.68, 4.05, 4.58], [8.74, 2.56, 8.06], [10.03, 2.55, 5.7], [5.69, 6.06, 11.04], [3.25, 10.93, 5.72], [6.92, 9.95, 2.51], [8.72, 8.37, 1.29], [6.29, 7.11, 7.87], [0.07, 8.81, 8.08], [2.73, 1.61, 7.57], [1.98, 4.83, 7.64], [1.08, 4.97, 2.81], [9.13, 11.12, 7.83], [1.5, 3.19, 1.05], [8.42, 8.5, 7.03], [0.22, 2.57, 3.36], [1.11, 7.32, 1.38], [0.87, 11.14, 8.68], [10.5, 9.69, 10.53], [7.84, 5.4, 3.56], [5.9, 3.37, 0.04], [9.27, 1.19, 10.19], [9.3, 9.36, 3.64], [6.16, 0.97, 1.14], [3.44, 5.52, 1.05], [7.33, 3.02, 2.27]], "Si": [[6.63, 4.8, 10.77], [0.65, 5.07, 6.78], [4.41, 7.4, 3.63], [2.73, 1.23, 5.95], [1.61, 1.65, 0.35], [6.04, 2.52, 1.49], [2.98, 7.9, 9.62], [4.49, 6.69, 0.73], [8.54, 9.67, 2.23], [0.61, 6.81, 11.17], [3.39, 5.1, 8.41], [3.5, 10.84, 0.14], [7.33, 8.29, 8.25], [0.34, 3.73, 2.23], [6.09, 10.53, 1.25], [0.3, 2.68, 4.95], [8.5, 1.06, 8.79], [6.59, 5.33, 4.65], [10.07, 2.94, 7.26], [0.67, 8.25, 6.64], [1.39, 1.41, 8.54]], "Sr": [[9.83, 4.42, 10.22], [4.45, 8.68, 6.9], [9.06, 7.15, 4.98], [4.81, 2.34, 9.13]]}}, "density": {"method": "The volume that VASP's r²SCAN+rVV10 gave after the learned potential's quench.", "known_error": "It was 4% from the measured density (root mean square) in 45 oxide glasses and dense films.", "g_per_cm3": 2.71}, "thermal_conductivity": {"method": "Calculated by the harmonic theory of Allen and Feldman, in r²SCAN+rVV10 without spin, by our plane-wave PAW DFT code. That relaxed the cell's atoms again at its volume, to 0.003 eV/Å, and found its force constants by perturbation theory, at 500 eV and Γ. They were interpolated to 4×4×4 wavevectors, with the long-ranged forces of the Born charges. A mode's diffusivity sums its couplings to the others by the heat flux, and we gave that sum's delta function a Gaussian's standard deviation of 1.4 meV, which is four spacings of the lower half of the modes. The modes have Bose–Einstein statistics, and the structure is frozen at every temperature. Anharmonicity, the long free paths of sound waves, any electrons' heat and a film's interfaces are left out.", "known_error": "It usually reads low, and it failed its check on films. For about 55 bulk oxide glasses at room temperature, it gave a median 0.8 of the measured value, and 0.65 to 1.1 for eight in ten. About a quarter of those were measured as diffusivities, which we multiplied by our own heat capacities. For 19 oxide and nitride films the median was 0.8 too, but that range was 0.5 to 1.6, and it predicted the changes between one laboratory's films no better than assuming none. In–Zn and In–Ga–Zn oxides read 0.45 to 0.75, and no oxide of Hf or Zr could be checked. Other temperatures are nearly unchecked, and the cold values can be much lower still, as Si₃N₄'s was at 100 K.", "at_300_k_w_per_m_k": 0.836, "along_x_y_and_z_at_300_k_w_per_m_k": [0.867, 0.798, 0.843], "by_temperature_w_per_m_k": {"100 K": 0.403, "150 K": 0.571, "200 K": 0.689, "250 K": 0.773, "300 K": 0.836, "400 K": 0.921, "500 K": 0.973, "600 K": 1.01}}, "dielectric_response": {"method": "Perturbation theory in r²SCAN+rVV10 by our DFT code, on a shifted 2×2×2 mesh, with the ions' part from the harmonic modes at Γ. One soft mode can dominate that part in a cell.", "known_error": "These weren't themselves checked against measurements. In 356 oxide cells both constants were a median 2% above those of a method in VASP, whose static constant erred by about 25% against measured oxides. That one was 1.6 to 1.8 times too high for five of nine films with much La or Zr, and only 0.4 to 0.6 of the four highest measured constants, those of Nb₂O₅, SrTa₂O₆, LaLuO₃ and a bismuth borate.", "electronic_dielectric_constant": 2.39, "static_dielectric_constant": 5.75, "mean_born_charges_e": {"Al": 2.66, "O": -1.67, "Si": 3.1, "Sr": 2.44}}, "run_times": ["r²SCAN+rVV10 relaxation, perturbation theory with a field and Allen–Feldman sums in our DFT code (101 atoms): 501 s on 16 vCPUs (AMD EPYC)."]}